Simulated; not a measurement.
{"formula": "Ca2As2O7", "space_group": "P-1", "property": "relaxed structure and formation energy", "method": {"name": "r²SCAN", "program": "dft", "known_error": "On oxides and halides in our tests, it missed measured formation enthalpies by 0.07 eV per atom and volumes by 1% on average. Its competing phases and elements may have used one too. Put on one zero, their energies agreed within 0.13 meV per atom in nine of ten, but about one magnetic run in fifty ended in another state."}, "notes": ["A learned potential took the relaxation's first steps, and DFT finished it. No distortion of lower symmetry was looked for, except any that an order of spins or orbitals brings, so the crystal may be unstable against one.", "The hull is built from a list of measured and predicted phases of these elements, in the same method. Most of those were relaxed by a learned potential and then loosely by DFT, which in a few left the potential's cell as it was.", "A label such as Ca1 counts that element's sites, in the structure's order.", "The formation energy is relative to fcc Ca, black As (not its usual form) and O₂ molecules.", "The gap in r²SCAN is typically 20 to 30% too narrow, by our tests."], "structure": {"cell": {"a": 6.636, "b": 6.97, "c": 6.996, "alpha": 85.73, "beta": 63.06, "gamma": 82.4}, "sites": [["Ca", "2i", 0.2352, 0.4444, 0.241], ["Ca", "2i", 0.2445, 0.8441, 0.8423], ["As", "2i", 0.2319, 0.9373, 0.3537], ["As", "2i", 0.2975, 0.3376, 0.7416], ["O", "2i", 0.05, 0.9134, 0.6272], ["O", "2i", 0.1475, 0.1819, 0.9319], ["O", "2i", 0.16, 0.4487, 0.6063], ["O", "2i", 0.2495, 0.7773, 0.1807], ["O", "2i", 0.3603, 0.5085, 0.8614], ["O", "2i", 0.3781, 0.1281, 0.2586], ["O", "2i", 0.4539, 0.7911, 0.4351]], "relaxed_in": "r²SCAN", "before_relaxation": {"source": "a guess, made by putting other elements into another crystal's structure, and relaxing or resizing it with learned potentials", "space_group": "P-1", "cell": {"a": 6.627, "b": 6.974, "c": 7.011, "alpha": 85.54, "beta": 63.2, "gamma": 82.3}, "sites": [["Ca", "2i", 0.2366, 0.4459, 0.2418], ["Ca", "2i", 0.2446, 0.8439, 0.8417], ["As", "2i", 0.2319, 0.9375, 0.3534], ["As", "2i", 0.297, 0.3373, 0.7423], ["O", "2i", 0.0513, 0.9121, 0.6258], ["O", "2i", 0.1476, 0.1813, 0.9323], ["O", "2i", 0.1589, 0.4487, 0.6069], ["O", "2i", 0.2493, 0.7791, 0.1798], ["O", "2i", 0.3614, 0.508, 0.8609], ["O", "2i", 0.3779, 0.1286, 0.2587], ["O", "2i", 0.4545, 0.7911, 0.4339]]}}, "values": {"formation_energy_eV_per_atom": -2.277, "energy_above_hull_meV_per_atom": 0, "cohesive_energy_eV_per_atom": 4.99, "band_gap_eV": 4.31, "gap_is_direct": false, "least_direct_gap_eV": 4.45, "density_g_per_cm3": 3.97, "volume_Å3_per_atom": 12.99, "magnetic_order": "none", "dimensions_of_bonding": 3, "is_polar": false, "nearest_neighbours_Å": {"As–O": 1.66, "Ca–O": 2.3}, "neighbours": {"Ca1": "6 O at 2.30 to 2.51 Å [2 more O at 3.16 to 3.22 Å]", "Ca2": "7 O at 2.30 to 2.57 Å", "As1": "5 O at 1.66 to 1.97 Å", "As2": "4 O (2 at 1.68, 1 at 1.70 and 1 at 1.73 Å) [AsO₄ tetrahedron, angles 107 to 114°]", "O1 and O7": "2 As (1 at 1.73 to 1.75 and 1 at 1.95 to 1.97 Å) (101 to 124° apart) and 1 Ca at 2.38 to 2.57 Å", "O2, O3, O4 and O6": "1 As at 1.66 to 1.68 Å and 2 Ca at 2.30 to 2.41 Å", "O5": "1 As at 1.70 Å and 3 Ca (1 at 2.38, 1 at 2.42 and 1 at 2.51 Å)"}, "shortest_distances_of_other_pairs_Å": {"Ca–Ca": 3.53}, "lowest_mixture_of_other_formulas": [{"formula": "Ca3(AsO4)2", "space_group": "R3", "share_of_atoms": 0.591, "formation_energy_eV_per_atom": -2.496, "structure_is_from": "the Materials Project"}, {"formula": "CaAs2O6", "space_group": "P-31m", "share_of_atoms": 0.409, "formation_energy_eV_per_atom": -1.935, "structure_is_from": "the Materials Project"}], "energy_above_that_mixture_meV_per_atom": -11}, "notes_on_the_results": {"notes": ["Through its 6 O, Ca1 shares edges with 4 Ca, and corners with 6 As. Through its 7 O, Ca2 shares edges with 3 Ca and 1 As, and corners with 7 As. Through its 5 O, As1 shares edges with 1 Ca and 1 As, and corners with 5 Ca and 1 As (As–O–As 124°). Through its 4 O, As2 shares corners with 8 Ca and 1 As (As–O–As 124°).", "Another structure of this formula, one from the Materials Project in space group C2/m, lies 9 meV per atom above the crystal.", "The relaxed crystal is itself among the listed phases, one built by analogy with a form of Ca₂V₂O₇.", "No moments survive from a start with parallel spins.", "The band gap is indirect, from a point near k = (−0.11, 0.18, 0.39) to Γ. The least direct gap lies at Γ. Here k is in the reciprocal axes of the conventional cell."]}, "run_times": {"relaxation_and_ground_state": ["The learned potential PET-MAD, first guess at the structure, which DFT may not use (22 atoms): 12 s on 4 vCPUs (AMD EPYC).", "r²SCAN single point, 2 runs (22 atoms): 10 s (36 k-points, spin-polarised) and 22 s (150 k-points) on 16 vCPUs (AMD EPYC).", "r²SCAN relaxation (22 atoms, 36 k-points, 5 steps): 13 s on 16 vCPUs (AMD EPYC).", "r²SCAN single point with band energies, 2 runs (22 atoms, 36 k-points): 9 s (bands at 30 k-points) and 19 s (bands at 155 k-points) on 16 vCPUs (AMD EPYC).", "Together these used 20 vCPU-minutes."]}}